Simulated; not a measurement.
{"series": "Responses to fields and strains: Hf0.5Zr0.5O2 with n Ce on cation sites, in a cell of 32 formula units, stress-free", "what_changes": "the number n", "about": "These values are gathered from the members' own records, and the series may have further members that aren't given here. A pair of members is compared in the methods that have both. The methods disagree on it if two put it in opposite orders, each by more than any stated margin, and it's otherwise too close to tell if one is within that margin. Signs are counted likewise. A percentage is null where the mean size is within the margin. Agreement between methods doesn't show that they're right.", "quantities": [{"quantity": "the polar phase's mean static permittivity", "methods_and_checks": ["DFT, for one domain at 0 K, from structures that the learned potential PET-MAD proposed. Each functional has its own relaxations. Against measurements, the static permittivity of stress-free cells in r²SCAN+rVV10 had errors of −31 to +145% (8 values) in HfO2 and its alloys and −11 to +27% (6 values) in ZrO2 and its alloys."], "members": [{"member": "n = 0 (Hf16Zr16O64)", "r²SCAN+rVV10": 22.9, "r²SCAN": 23.6, "PBEsol": 24.2, "LDA": 22.7, "HSE06": 22.7}, {"member": "n = 1 (Zr16Hf15CeO64)", "r²SCAN+rVV10": 23.6, "r²SCAN": 24.4, "PBEsol": 25.0, "LDA": 23.5, "HSE06": 23.4}, {"member": "n = 2 (Hf15Zr15Ce2O64)", "r²SCAN+rVV10": 24.1, "r²SCAN": 24.9, "PBEsol": 25.5, "LDA": 24.0, "HSE06": 23.9}, {"member": "n = 3 (Zr15Hf14Ce3O64)", "r²SCAN+rVV10": 24.9, "r²SCAN": 25.7, "PBEsol": 26.4, "LDA": 25.0, "HSE06": 24.7}, {"member": "n = 4 (Hf14Zr14Ce4O64)", "r²SCAN+rVV10": 25.5, "r²SCAN": 26.3, "PBEsol": 27.0, "LDA": 25.6, "HSE06": 25.3}, {"member": "n = 6 (Hf13Zr13Ce6O64)", "r²SCAN+rVV10": 27.5, "r²SCAN": 28.2, "PBEsol": 29.1, "LDA": 27.7, "HSE06": 27.2}, {"member": "n = 8 (Hf12Zr12Ce8O64)", "note": "In LDA and HSE06 the polar cell lies 25 to 28% of the way from the pure phase to the tetragonal phase, so its piezoelectric constants can be far from an undistorted one's.", "r²SCAN+rVV10": 29.5, "r²SCAN": 30.1, "PBEsol": 31.4, "LDA": 31.0, "HSE06": 29.2}, {"member": "n = 12 (Ce12Hf10Zr10O64)", "note": "No value in r²SCAN+rVV10. It relaxed to a structure nearer to the tetragonal phase."}], "agreement": {"margin": 0.3, "all methods": {"on_each_member's_sign": {"agree": 7, "disagree": 0}, "on_each_pair's_order": {"agree": 21, "disagree": 0}}, "r²SCAN against r²SCAN+rVV10": {"on_each_member's_sign": {"agree": 7, "disagree": 0}, "on_each_pair's_order": {"agree": 21, "disagree": 0}, "mean_difference": 0.743, "mean_absolute_difference_as_percent_of_the_mean_size": 2.9, "mean_absolute_difference_in_changes_between_members_as_percent_of_their_mean_size": 3.1}, "PBEsol against r²SCAN+rVV10": {"on_each_member's_sign": {"agree": 7, "disagree": 0}, "on_each_pair's_order": {"agree": 21, "disagree": 0}, "mean_difference": 1.51, "mean_absolute_difference_as_percent_of_the_mean_size": 6.0, "mean_absolute_difference_in_changes_between_members_as_percent_of_their_mean_size": 7.9}, "LDA against r²SCAN+rVV10": {"on_each_member's_sign": {"agree": 7, "disagree": 0}, "on_each_pair's_order": {"agree": 21, "disagree": 0}, "mean_difference": 0.214, "mean_absolute_difference_as_percent_of_the_mean_size": 1.3, "mean_absolute_difference_in_changes_between_members_as_percent_of_their_mean_size": 20.3}, "HSE06 against r²SCAN+rVV10": {"on_each_member's_sign": {"agree": 7, "disagree": 0}, "on_each_pair's_order": {"agree": 21, "disagree": 0}, "mean_difference": -0.229, "mean_absolute_difference_as_percent_of_the_mean_size": 0.9, "mean_absolute_difference_in_changes_between_members_as_percent_of_their_mean_size": 1.7}}}, {"quantity": "the polar phase's e33, in C/m²", "methods_and_checks": ["DFT, for one domain at 0 K, from structures that the learned potential PET-MAD proposed. Each functional has its own relaxations. Signs are for an axis along the polarisation, as counted from the fluorite structure. This quantity wasn't checked against measurements in HfO2 or ZrO2."], "members": [{"member": "n = 0 (Hf16Zr16O64)", "r²SCAN+rVV10": -1.52, "r²SCAN": -1.37, "PBEsol": -1.44, "LDA": -1.61, "HSE06": -1.35}, {"member": "n = 1 (Zr16Hf15CeO64)", "r²SCAN+rVV10": -1.59, "r²SCAN": -1.43, "PBEsol": -1.5, "LDA": -1.69, "HSE06": -1.39}, {"member": "n = 2 (Hf15Zr15Ce2O64)", "r²SCAN+rVV10": -1.61, "r²SCAN": -1.44, "PBEsol": -1.52, "LDA": -1.71, "HSE06": -1.4}, {"member": "n = 3 (Zr15Hf14Ce3O64)", "r²SCAN+rVV10": -1.65, "r²SCAN": -1.46, "PBEsol": -1.53, "LDA": -1.71, "HSE06": -1.43}, {"member": "n = 4 (Hf14Zr14Ce4O64)", "r²SCAN+rVV10": -1.66, "r²SCAN": -1.47, "PBEsol": -1.53, "LDA": -1.71, "HSE06": -1.44}, {"member": "n = 6 (Hf13Zr13Ce6O64)", "r²SCAN+rVV10": -1.54, "r²SCAN": -1.3, "PBEsol": -1.27, "LDA": -1.37, "HSE06": -1.23}, {"member": "n = 8 (Hf12Zr12Ce8O64)", "note": "In LDA and HSE06 the polar cell lies 25 to 28% of the way from the pure phase to the tetragonal phase, so its piezoelectric constants can be far from an undistorted one's.", "r²SCAN+rVV10": -1.3, "r²SCAN": -1.07, "PBEsol": -0.85, "LDA": -0.63, "HSE06": -0.96}, {"member": "n = 12 (Ce12Hf10Zr10O64)", "note": "No value in r²SCAN+rVV10. It relaxed to a structure nearer to the tetragonal phase."}], "agreement": {"margin": 0.015, "all methods": {"on_each_member's_sign": {"agree": 7, "disagree": 0}, "on_each_pair's_order": {"agree": 16, "disagree": 1, "too_close_to_tell": 4}}, "r²SCAN against r²SCAN+rVV10": {"on_each_member's_sign": {"agree": 7, "disagree": 0}, "on_each_pair's_order": {"agree": 18, "disagree": 1, "too_close_to_tell": 2}, "mean_difference": 0.19, "mean_absolute_difference_as_percent_of_the_mean_size": 12.2, "mean_absolute_difference_in_changes_between_members_as_percent_of_their_mean_size": 30.5}, "PBEsol against r²SCAN+rVV10": {"on_each_member's_sign": {"agree": 7, "disagree": 0}, "on_each_pair's_order": {"agree": 17, "disagree": 1, "too_close_to_tell": 3}, "mean_difference": 0.176, "mean_absolute_difference_as_percent_of_the_mean_size": 11.3, "mean_absolute_difference_in_changes_between_members_as_percent_of_their_mean_size": 107.1}, "LDA against r²SCAN+rVV10": {"on_each_member's_sign": {"agree": 7, "disagree": 0}, "on_each_pair's_order": {"agree": 17, "disagree": 1, "too_close_to_tell": 3}, "mean_difference": 0.0629, "mean_absolute_difference_as_percent_of_the_mean_size": 11.4, "mean_absolute_difference_in_changes_between_members_as_percent_of_their_mean_size": 205.0}, "HSE06 against r²SCAN+rVV10": {"on_each_member's_sign": {"agree": 7, "disagree": 0}, "on_each_pair's_order": {"agree": 18, "disagree": 1, "too_close_to_tell": 2}, "mean_difference": 0.239, "mean_absolute_difference_as_percent_of_the_mean_size": 15.4, "mean_absolute_difference_in_changes_between_members_as_percent_of_their_mean_size": 52.5}}}, {"quantity": "the polar phase's d33 with its plane clamped, in pm/V", "methods_and_checks": ["DFT, for one domain at 0 K, from structures that the learned potential PET-MAD proposed. Each functional has its own relaxations. Signs are for an axis along the polarisation, as counted from the fluorite structure. This quantity wasn't checked against measurements in HfO2 or ZrO2."], "members": [{"member": "n = 0 (Hf16Zr16O64)", "r²SCAN+rVV10": -3.88, "r²SCAN": -3.48, "PBEsol": -3.82, "LDA": -4.16, "HSE06": -3.32}, {"member": "n = 1 (Zr16Hf15CeO64)", "r²SCAN+rVV10": -4.15, "r²SCAN": -3.68, "PBEsol": -4.05, "LDA": -4.43, "HSE06": -3.46}, {"member": "n = 2 (Hf15Zr15Ce2O64)", "r²SCAN+rVV10": -4.28, "r²SCAN": -3.78, "PBEsol": -4.15, "LDA": -4.54, "HSE06": -3.54}, {"member": "n = 3 (Zr15Hf14Ce3O64)", "r²SCAN+rVV10": -4.42, "r²SCAN": -3.88, "PBEsol": -4.22, "LDA": -4.56, "HSE06": -3.63}, {"member": "n = 4 (Hf14Zr14Ce4O64)", "r²SCAN+rVV10": -4.44, "r²SCAN": -3.89, "PBEsol": -4.2, "LDA": -4.51, "HSE06": -3.65}, {"member": "n = 6 (Hf13Zr13Ce6O64)", "r²SCAN+rVV10": -4.09, "r²SCAN": -3.43, "PBEsol": -3.42, "LDA": -3.5, "HSE06": -3.09}, {"member": "n = 8 (Hf12Zr12Ce8O64)", "note": "In LDA and HSE06 the polar cell lies 25 to 28% of the way from the pure phase to the tetragonal phase, so its piezoelectric constants can be far from an undistorted one's.", "r²SCAN+rVV10": -3.45, "r²SCAN": -2.85, "PBEsol": -2.29, "LDA": -1.62, "HSE06": -2.41}, {"member": "n = 12 (Ce12Hf10Zr10O64)", "note": "No value in r²SCAN+rVV10. It relaxed to a structure nearer to the tetragonal phase."}], "agreement": {"margin": 0.05, "all methods": {"on_each_member's_sign": {"agree": 7, "disagree": 0}, "on_each_pair's_order": {"agree": 17, "disagree": 1, "too_close_to_tell": 3}}, "r²SCAN against r²SCAN+rVV10": {"on_each_member's_sign": {"agree": 7, "disagree": 0}, "on_each_pair's_order": {"agree": 19, "disagree": 0, "too_close_to_tell": 2}, "mean_difference": 0.531, "mean_absolute_difference_as_percent_of_the_mean_size": 13.0, "mean_absolute_difference_in_changes_between_members_as_percent_of_their_mean_size": 25.7}, "PBEsol against r²SCAN+rVV10": {"on_each_member's_sign": {"agree": 7, "disagree": 0}, "on_each_pair's_order": {"agree": 18, "disagree": 1, "too_close_to_tell": 2}, "mean_difference": 0.366, "mean_absolute_difference_as_percent_of_the_mean_size": 8.9, "mean_absolute_difference_in_changes_between_members_as_percent_of_their_mean_size": 107.3}, "LDA against r²SCAN+rVV10": {"on_each_member's_sign": {"agree": 7, "disagree": 0}, "on_each_pair's_order": {"agree": 17, "disagree": 1, "too_close_to_tell": 3}, "mean_difference": 0.199, "mean_absolute_difference_as_percent_of_the_mean_size": 12.0, "mean_absolute_difference_in_changes_between_members_as_percent_of_their_mean_size": 194.8}, "HSE06 against r²SCAN+rVV10": {"on_each_member's_sign": {"agree": 7, "disagree": 0}, "on_each_pair's_order": {"agree": 19, "disagree": 1, "too_close_to_tell": 1}, "mean_difference": 0.801, "mean_absolute_difference_as_percent_of_the_mean_size": 19.5, "mean_absolute_difference_in_changes_between_members_as_percent_of_their_mean_size": 49.8}}}, {"quantity": "the tetragonal phase's mean static permittivity", "methods_and_checks": ["DFT, for one domain at 0 K, from structures that the learned potential PET-MAD proposed. Each functional has its own relaxations. Against measurements, the static permittivity of stress-free cells in r²SCAN+rVV10 had errors of −31 to +145% (8 values) in HfO2 and its alloys and −11 to +27% (6 values) in ZrO2 and its alloys."], "members": [{"member": "n = 0 (Hf16Zr16O64)", "r²SCAN+rVV10": 60.2, "r²SCAN": 77.3, "PBEsol": 63.4, "LDA": 46.2, "HSE06": 62.9}, {"member": "n = 1 (Zr16Hf15CeO64)", "r²SCAN+rVV10": 59.2, "r²SCAN": 76.9, "PBEsol": 61.8, "LDA": 45.1, "HSE06": 62.8}, {"member": "n = 2 (Hf15Zr15Ce2O64)", "r²SCAN+rVV10": 58.6, "r²SCAN": 77.8, "PBEsol": 60.6, "LDA": 43.9, "HSE06": 63.7}, {"member": "n = 3 (Zr15Hf14Ce3O64)", "r²SCAN+rVV10": 53.7, "r²SCAN": 69.6, "PBEsol": 54.9, "LDA": 41.3, "HSE06": 59.3}, {"member": "n = 4 (Hf14Zr14Ce4O64)", "note": "In r²SCAN the tetragonal cell has distorted with the cell's own period, and only 61% of the Hf and Zr that could have eight bonds keep them. That can halve its permittivity. The other methods are in a less distorted form.", "r²SCAN+rVV10": 57.0, "r²SCAN": 44.4, "PBEsol": 57.2, "LDA": 41.2, "HSE06": 64.2}, {"member": "n = 6 (Hf13Zr13Ce6O64)", "note": "In every method the tetragonal cell has distorted with the cell's own period, and only 31 to 42% of the Hf and Zr that could have eight bonds keep them. That can halve its permittivity.", "r²SCAN+rVV10": 33.1, "r²SCAN": 33.2, "PBEsol": 35.7, "LDA": 33.2, "HSE06": 32.8}, {"member": "n = 8 (Hf12Zr12Ce8O64)", "note": "In r²SCAN+rVV10, r²SCAN and HSE06 the tetragonal cell has distorted with the cell's own period, and only 50 to 79% of the Hf and Zr that could have eight bonds keep them. That can halve its permittivity. The other methods are in a less distorted form.", "r²SCAN+rVV10": 50.7, "r²SCAN": 44.9, "PBEsol": 54.5, "LDA": 41.1, "HSE06": 44.9}, {"member": "n = 12 (Ce12Hf10Zr10O64)", "note": "In r²SCAN+rVV10, r²SCAN, LDA and HSE06 the tetragonal cell has distorted with the cell's own period, and only 35 to 75% of the Hf and Zr that could have eight bonds keep them. That can halve its permittivity.", "r²SCAN+rVV10": 41.8, "r²SCAN": 35.3, "PBEsol": 45.1, "LDA": 34.4, "HSE06": 33.5}], "agreement": {"margin": 0.5, "all methods": {"on_each_member's_sign": {"agree": 8, "disagree": 0}, "on_each_pair's_order": {"agree": 19, "disagree": 5, "too_close_to_tell": 4}}, "r²SCAN against r²SCAN+rVV10": {"on_each_member's_sign": {"agree": 8, "disagree": 0}, "on_each_pair's_order": {"agree": 23, "disagree": 2, "too_close_to_tell": 3}, "mean_difference": 5.64, "mean_absolute_difference_as_percent_of_the_mean_size": 22.9, "mean_absolute_difference_in_changes_between_members_as_percent_of_their_mean_size": 141.0}, "PBEsol against r²SCAN+rVV10": {"on_each_member's_sign": {"agree": 8, "disagree": 0}, "on_each_pair's_order": {"agree": 27, "disagree": 0, "too_close_to_tell": 1}, "mean_difference": 2.36, "mean_absolute_difference_as_percent_of_the_mean_size": 4.6, "mean_absolute_difference_in_changes_between_members_as_percent_of_their_mean_size": 12.9}, "LDA against r²SCAN+rVV10": {"on_each_member's_sign": {"agree": 8, "disagree": 0}, "on_each_pair's_order": {"agree": 25, "disagree": 0, "too_close_to_tell": 3}, "mean_difference": -11.0, "mean_absolute_difference_as_percent_of_the_mean_size": 21.3, "mean_absolute_difference_in_changes_between_members_as_percent_of_their_mean_size": 53.6}, "HSE06 against r²SCAN+rVV10": {"on_each_member's_sign": {"agree": 8, "disagree": 0}, "on_each_pair's_order": {"agree": 22, "disagree": 4, "too_close_to_tell": 2}, "mean_difference": 1.22, "mean_absolute_difference_as_percent_of_the_mean_size": 9.3, "mean_absolute_difference_in_changes_between_members_as_percent_of_their_mean_size": 60.1}}}, {"quantity": "the monoclinic phase's mean static permittivity", "methods_and_checks": ["DFT, for one domain at 0 K, from structures that the learned potential PET-MAD proposed. Each functional has its own relaxations. Against measurements, the static permittivity of stress-free cells in r²SCAN+rVV10 had errors of −31 to +145% (8 values) in HfO2 and its alloys and −11 to +27% (6 values) in ZrO2 and its alloys."], "members": [{"member": "n = 0 (Hf16Zr16O64)", "r²SCAN+rVV10": 18.5, "r²SCAN": 18.8, "PBEsol": 19.4, "LDA": 18.5, "HSE06": 18.1}, {"member": "n = 1 (Zr16Hf15CeO64)", "r²SCAN+rVV10": 19.0, "r²SCAN": 19.3, "PBEsol": 19.9, "LDA": 18.9, "HSE06": 18.5}, {"member": "n = 2 (Hf15Zr15Ce2O64)", "r²SCAN+rVV10": 19.4, "r²SCAN": 19.8, "PBEsol": 20.3, "LDA": 19.3, "HSE06": 18.9}, {"member": "n = 3 (Zr15Hf14Ce3O64)", "r²SCAN+rVV10": 19.9, "r²SCAN": 20.3, "PBEsol": 20.8, "LDA": 19.8, "HSE06": 19.4}, {"member": "n = 4 (Hf14Zr14Ce4O64)", "r²SCAN+rVV10": 20.3, "r²SCAN": 20.7, "PBEsol": 21.2, "LDA": 20.1, "HSE06": 19.8}, {"member": "n = 6 (Hf13Zr13Ce6O64)", "note": "No value in r²SCAN+rVV10. It distorted past our own limits for counting it as that phase."}, {"member": "n = 8 (Hf12Zr12Ce8O64)", "note": "No value in r²SCAN+rVV10. It distorted past our own limits for counting it as that phase."}, {"member": "n = 12 (Ce12Hf10Zr10O64)", "note": "No value in r²SCAN+rVV10. It relaxed to a structure nearer to the tetragonal phase."}], "agreement": {"margin": 0.2, "all methods": {"on_each_member's_sign": {"agree": 5, "disagree": 0}, "on_each_pair's_order": {"agree": 10, "disagree": 0}}, "r²SCAN against r²SCAN+rVV10": {"on_each_member's_sign": {"agree": 5, "disagree": 0}, "on_each_pair's_order": {"agree": 10, "disagree": 0}, "mean_difference": 0.36, "mean_absolute_difference_as_percent_of_the_mean_size": 1.9, "mean_absolute_difference_in_changes_between_members_as_percent_of_their_mean_size": 6.7}, "PBEsol against r²SCAN+rVV10": {"on_each_member's_sign": {"agree": 5, "disagree": 0}, "on_each_pair's_order": {"agree": 10, "disagree": 0}, "mean_difference": 0.9, "mean_absolute_difference_as_percent_of_the_mean_size": 4.6, "mean_absolute_difference_in_changes_between_members_as_percent_of_their_mean_size": 0.0}, "LDA against r²SCAN+rVV10": {"on_each_member's_sign": {"agree": 5, "disagree": 0}, "on_each_pair's_order": {"agree": 10, "disagree": 0}, "mean_difference": -0.1, "mean_absolute_difference_as_percent_of_the_mean_size": 0.5, "mean_absolute_difference_in_changes_between_members_as_percent_of_their_mean_size": 8.9}, "HSE06 against r²SCAN+rVV10": {"on_each_member's_sign": {"agree": 5, "disagree": 0}, "on_each_pair's_order": {"agree": 10, "disagree": 0}, "mean_difference": -0.48, "mean_absolute_difference_as_percent_of_the_mean_size": 2.5, "mean_absolute_difference_in_changes_between_members_as_percent_of_their_mean_size": 4.4}}}]}